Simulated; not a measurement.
{"formula": "KCo(SO4)2", "space_group": "C2/m", "property": "Bader charges", "method": {"name": "r²SCAN+U (U = 2.3 eV on Co), with Bader's analysis of the density", "program": "our DFT code", "known_error": "In our tests on over 100 crystals, our DFT code's and VASP's mean charges of an element differed by 0.01 e in the median, and by about 0.3 e at most, in perchlorates, where our DFT code's match a calculation with all the electrons."}, "notes": ["A Bader charge is not an oxidation state: in a salt it's usually smaller, and in an alloy it also counts how the atoms share the space.", "Our own script averages the atoms' charges, and gives any maximum of the density on a bond between two like atoms of a non-metal or metalloid to those atoms.", "The remaining notes are on the crystal's structure and ground state.", "In our tests on oxides, the gap in r²SCAN with a U missed measured ones by 0.5 eV on average, and was about as often too wide as too narrow.", "r²SCAN+U can choose the wrong magnetic order, or give one to a crystal that really has none."], "caution": "The crystal's structure or ground state is in some doubt; see the notes after the results.", "values": {"mean_charges_e": {"K": 0.91, "Co": 1.87, "S": 4.09, "O": -1.37}, "mean_basin_volumes_Å3": {"K": 20.0, "Co": 7.5, "S": 3.5, "O": 15.3}}, "structure": {"cell": {"a": 8.068, "b": 5.18, "c": 7.793, "beta": 95.68}, "sites": [["K", "2a", 0, 0, 0], ["Co", "2c", 0, 0, 0.5], ["S", "4i", 0.3739, 0, 0.6974], ["O", "4i", 0.2437, 0, 0.5501], ["O", "4i", 0.3119, 0, 0.8654], ["O", "8j", 0.0187, 0.2672, 0.3186]], "relaxed_in": "r²SCAN+U (U = 2.3 eV on Co)", "starting_structure": "a calculated one, made by putting other elements into a structure from the Materials Project or the Crystallography Open Database and relaxing it with the learned potential PET-OMat"}, "ground_state": {"method": "r²SCAN+U", "program": "our DFT code", "energy_above_hull_meV_per_atom": 0, "magnetic_order": "antiferromagnetic", "kind_of_order_is_decided_in_this_method": false}, "notes_on_the_results": {"notes": ["The basins leave out 3% of the cell, where the density is under 0.001 electrons per bohr³.", "The remaining notes are on the crystal's structure and ground state.", "In its magnetic order, a distortion shifts atoms by up to 0.01 Å, which is averaged out in the structure that is given."]}, "run_times": {"this_property": ["Our DFT code, r²SCAN+U single point with Bader charges (24 atoms, 128 k-points, spin-polarised): 55 s on 16 vCPUs (Intel Xeon)."]}}